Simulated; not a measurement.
{"formula": "Hf6FeSi2", "space_group": "P-62m", "property": "magnetic moments under pressure", "method": {"name": "r²SCAN, from cells of slightly less and more volume with the shape and atoms relaxed, at 0 K", "program": "dft", "known_error": "In our tests of r²SCAN on three strongly magnetic metals, the net moment's fall with pressure was within 12% of the measured one in two of them, but three times too small in YFe₂, and in 29 crystals whose d ln m/d ln V was 1 or more, another meta-GGA found no magnetic order in half, and typically differed by a factor of two in the rest."}, "notes": ["The values leave out spin–orbit coupling.", "The remaining notes are on the crystal's structure and ground state.", "r²SCAN puts the magnetic metals Cr, Fe and Co too low in energy beside many of their compounds, so one that has been made can seem unstable, most of all where that element is among its competing phases.", "r²SCAN can give a metal moments that are too large, or that the real one lacks, and can choose the wrong order."], "structure": {"cell": {"a": 7.384, "c": 3.555}, "sites": [["Hf", "3f", 0.4079, 0, 0], ["Hf", "3g", 0.7483, 0, 0.5], ["Fe", "1a", 0, 0, 0], ["Si", "2d", "1/3", "2/3", 0.5]], "relaxed_in": "r²SCAN", "starting_structure": "a calculated one from the Alexandria database"}, "values": {"log_moment_slope_with_log_volume": 4.9, "hydrostatic_bulk_modulus_GPa": 118}, "ground_state": {"method": "r²SCAN", "program": "dft", "energy_above_hull_meV_per_atom": 109, "magnetic_order": "ferromagnetic"}, "notes_on_the_results": {"notes": ["With 2% less and more volume (steps of 0.02 in ln V), and the shape and atoms relaxed, in the same magnetic order, the pressure changes by +2.39 and −2.34 GPa, which is a bulk modulus of 118 GPa. Each 1% of volume changes a by 0.06% and c by 0.88%.", "The integral of the spin density's size, which is 0.34 μB per atom, changes by −11.27% when squeezed and by +8.34% when stretched, so d ln m/d ln V is 4.90. The net moment changes by −0.330 and +0.222 μB per formula unit."]}, "run_times": {"this_property": ["r²SCAN relaxation in a fixed cell, 7 runs (9 atoms, 686 k-points, spin-polarised): from 43 s (2 steps) to 96 s (3 steps) on 16 vCPUs (Intel Xeon), summing to 8.8 min."]}}